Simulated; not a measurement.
{"formula": "ScMg3Pd4", "space_group": "P4/mmm", "property": "Bader charges", "method": {"name": "r²SCAN, with Bader's analysis of the density", "program": "our DFT code", "known_error": "In our tests on over 100 crystals, our DFT code's and VASP's mean charges of an element differed by 0.01 e in the median, and by about 0.3 e at most, in perchlorates, where our DFT code's match a calculation with all the electrons."}, "notes": ["A Bader charge is not an oxidation state: in a salt it's usually smaller, and in an alloy it also counts how the atoms share the space.", "Our own script averages the atoms' charges, and gives any maximum of the density on a bond between two like atoms of a non-metal or metalloid to those atoms.", "Electrons between the atoms, as in an electride, count as an atom's unless the density has a maximum there."], "structure": {"cell": {"a": 4.56, "c": 6.263}, "sites": [["Sc", "1a", 0, 0, 0], ["Mg", "1b", 0, 0, 0.5], ["Mg", "1c", 0.5, 0.5, 0], ["Mg", "1d", 0.5, 0.5, 0.5], ["Pd", "4i", 0, 0.5, 0.2536]], "relaxed_in": "r²SCAN", "starting_structure": "a calculated one from the Alexandria database"}, "values": {"mean_charges_e": {"Sc": 1.61, "Mg": 1.58, "Pd": -1.59}, "mean_basin_volumes_Å3": {"Sc": 10.4, "Mg": 5.6, "Pd": 25.7}}, "ground_state": {"method": "r²SCAN", "program": "our DFT code", "energy_above_hull_meV_per_atom": 0, "magnetic_order": "none"}, "run_times": {"this_property": ["Our DFT code, r²SCAN single point with Bader charges (8 atoms, 640 k-points): 19 s on 4 vCPUs (AMD EPYC)."]}}